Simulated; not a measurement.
{"property": "formation energy and charge levels of a defect in a 2D semiconductor or insulator", "host": "monolayer BiOCl (matlockite type)", "formula": "BiOCl", "defect": "Bi on a site of O", "symbol": "Bi_O", "series": ["Atoms on a site of O, in monolayer BiOCl, with what is put in changing", "Monolayers with Bi on the site of an anion, with the host changing"], "method": "Plane-wave PAW DFT in our DFT code, on a free-standing monolayer that repeats only in its plane, with no symmetry and no vibrations. r²SCAN+rVV10 made 93 rough relaxations in a cell of 54 sites at one k-point, from different sites, remade bonds, random moves and net spins, and from the lowest neutral shapes among 120 relaxations in the learned potential PET-MAD and in another. r²SCAN+rVV10 relaxed the lowest few at each charge in the main cell of 150 sites at Γ, and HSE06, which has no dispersion here, relaxed the lowest few of those, and each charge's shape at the next. r²SCAN+rVV10 also tried HSE06's lowest. rev-vdW-DF2 relaxed only r²SCAN+rVV10's lowest, or failing that HSE06's. Each of these three functionals has its own lattice, which is held. Forces were brought under 0.025 eV/Å. The charges from −2 to +2 were tried. The screened hybrid is a single point on HSE06's structure. It is r²SCAN with a share of exact exchange that follows the sheet's calculated screening, from 16% at short range to 100% at long range. Spin–orbit coupling is only in the values that name it, which are single points with any moment along the normal. Each listed charge's lowest state in the main cell was tested by our DFT code's search for lower electronic states. A charged cell is corrected to a lone defect by our own form of the dielectric-slab correction (after Komsa and others, Phys. Rev. X 4, 031044), with r²SCAN+rVV10's static polarisabilities and the far atoms' potentials.", "lab_check_and_known_error": "This kind missed its lab check for levels, sites and ionisation energies, and passed it for the type of doping. The levels were measured by tunnelling in Mo and W dichalcogenides on substrates, while these sheets are free, and are themselves uncertain by 0.1 to 0.35 eV. With spin–orbit shifts added, HSE06's one-electron levels missed 21 measured depths by 0.30 eV on average (14% of the gap, against a mark of 10%), mostly by being shallower, and ordered 87% of clearly different pairs rightly. Its charge transition levels missed 12 by 0.29 eV (15%), the screened hybrid's by 0.27 (14%), and both ordered only 55% rightly. HSE06 had the measured type of doping in 24 of 26 cases, and the site, shape or spin in 10 of 14, some of them measured on thicker crystals, and two hosts' ionisation energies missed by 3% on average. Before doubtful measurements were set aside those were 25 of 29, 10 of 15 and, for three hosts, 6%. No formation energy was checked against a measurement. In r²SCAN+rVV10, and mostly in Mo and W dichalcogenides, a cell about twice as large moved formation energies and levels by 0.02 eV on average (under 1% of the mean energy or gap), though a shallow carrier's can move by 0.2. In that functional VASP repeated 49 formation energies to 0.02 eV on average (0.7% of their mean size), and 99 levels to under 0.01 eV (0.3% of the gap). In 59 cases from across this kind, a search with three times the starts found an HSE06 state that was over 0.1 eV lower (4% of a typical gap) at 10 of 195 charges, by up to 0.85 eV, though at none in a Mo or W dichalcogenide.", "definitions": "A defect counts as named while its guests stay near their sites and no other atom leaves its own by most of a bond. Other defects of the same atoms, such as swaps, weren't searched in full. Charge transition levels are thermodynamic, between the lowest shapes and spins found at each charge, and include the weakly screened energy of charging a sheet in vacuum. Of the band gaps, only the screened hybrid's and G₀W₀'s have that energy too, so a level just beyond another method's edge (a negative depth) can be inside a free sheet's gap. The screened hybrid's depths can be a few tenths of an eV too large, as its gap is mostly wider than G₀W₀'s and lacks spin–orbit coupling. A substrate or a dielectric would narrow the gap, and make donors and acceptors shallower. A carrier spreads over the cell if its mean weight on the outer half of the atoms is over 60% of that on all. A charge that is only such a carrier isn't counted, and a method that doesn't hold a charge has no value for its levels. A defect that is positive at mid-gap acts as a donor, and one that is negative as an acceptor, while a neutral one may still be a deep trap. There two charges are given where a level lies within 0.1 eV, and a neutral defect's spread carrier counts as given up. The screening length is 2π times the in-plane polarisability. One-electron levels are Kohn–Sham eigenvalues above that method's valence band, aligned by the far atoms with no charge correction. They're among the ten bands on either side of the last filled one, less those that spread over the cell. Without spin or spin–orbit coupling each holds two electrons. HSE06's solid reservoirs have r²SCAN+rVV10's cells, which are scaled to its own minimum unless they hold layers, chains or molecules. In a limit that is rich in one of the host's elements, the monolayer sets the other's, and no further compound is considered. A method in which the monolayer is unstable against its elements has no such limits. Heights count from the bent sheet, and nearest atoms are in Å from the defect's middle, with z along the normal. Moments are Hirshfeld's. A small v is a vacancy.", "notes": ["In HSE06 and r²SCAN+rVV10 neutral Bi_O is metastable, since the same atoms are lower as another defect, which is described at the end. No barrier between them was calculated, and no other neutral value is of that form.", "At the charge +2 the atoms ended in HSE06 as another defect than when neutral, or didn't settle, so the levels and the stable charges leave it out."], "host_values": {"lattice_constants_Å": {"HSE06": [3.855], "r²SCAN+rVV10": [3.851], "rev-vdW-DF2": [3.877]}, "bonds_in_HSE06_Å": {"Bi–O": [2.3], "Bi–Cl": [3.06]}, "band_gap_eV": {"HSE06": 3.77, "screened hybrid": 4.93, "r²SCAN+rVV10": 3.2, "rev-vdW-DF2": 2.75, "r²SCAN+rVV10 with spin–orbit coupling": 2.85, "G₀W₀ from r²SCAN, on HSE06's structure": 4.82}, "valence_band_from_the_vacuum_eV": {"HSE06": -8.18, "screened hybrid": -8.81, "r²SCAN+rVV10": -7.71, "rev-vdW-DF2": -7.66, "r²SCAN+rVV10 with spin–orbit coupling": -7.74}, "static_screening_length_in_r²SCAN+rVV10_Å": 226.0, "carriers_trapped_by_the_perfect_sheet": {"about": "In the same cells and methods, the sheet with no defect was searched for a pair of holes or of electrons that traps itself, from joined atoms and broken bonds, and in HSE06 for a single carrier, from a few distortions. A positive depth means that they are lower trapped than in the band, and a negative one that the state is metastable. No barrier to trapping was calculated, and none of this was checked against a measurement.", "states": [{"carriers": "two electrons", "structure_in_HSE06": "Of the host's atoms, these have drawn together: Bi–Bi from 3.86 to 3.00 Å. Of the host's atoms, these have drawn apart: Bi–O from 2.30 to 2.90 Å and Bi–O from 2.30 to 2.91 Å.", "transition": "(0/-2)", "below_the_conduction_band_eV": {"HSE06": -0.48, "screened hybrid": 0.02, "r²SCAN+rVV10": -0.71}}, {"carriers": "a hole", "structure_in_HSE06": "No bond is made or broken. The largest moment is 0.16 μB, on Bi.", "transition": "(+1/0)", "above_the_valence_band_eV": {"HSE06": -0.05, "screened hybrid": 0.51}}, {"carriers": "two holes", "structure_in_HSE06": "One O lies 1.30 Å sideways from a site of O, with 1 O at 1.45 Å and 2 Bi at 2.29 Å. From it, that site's other neighbours are 3 O at 3.00 (×2) and 3.87 Å and 2 Bi at 3.45 Å.", "transition": "(+2/0)", "above_the_valence_band_eV": {"HSE06": 0.07, "screened hybrid": 0.5, "r²SCAN+rVV10": -0.53}}]}, "formation_energy_eV_per_formula_unit": {"HSE06": -3.67, "r²SCAN+rVV10": -4.31, "rev-vdW-DF2": -4.11}}, "formation_energy_when_neutral_eV": {"caution": "Some of these results are doubtful; see the notes after them.", "from solid Bi (R-3m) and O₂ gas": {"HSE06": 7.12, "r²SCAN+rVV10": 7.81, "rev-vdW-DF2": 7.34}, "notes_on_the_results": {"caution": ["At the charge 0 the same atoms were 1.3 eV lower as another defect, in HSE06, which isn't counted."]}}, "charge_with_the_Fermi_level_at_mid_gap": {"HSE06": "+1", "screened hybrid": "+1", "r²SCAN+rVV10": "+1", "rev-vdW-DF2": "+1"}, "charges_stable_within_the_gap": {"HSE06": [1, -1], "screened hybrid": [1, -1, -2]}, "charge_transition_levels": [{"transition": "(+1/0)", "caution": "Some of these results are doubtful; see the notes after them.", "from_the_vacuum_eV": {"HSE06": -5.73, "screened hybrid": -5.84, "r²SCAN+rVV10": -5.65, "rev-vdW-DF2": -5.63, "r²SCAN+rVV10 with spin–orbit coupling": -5.89}, "above_the_valence_band_eV": {"HSE06": 2.45, "screened hybrid": 2.97, "r²SCAN+rVV10": 2.06, "rev-vdW-DF2": 2.03, "r²SCAN+rVV10 with spin–orbit coupling": 1.84}, "below_the_conduction_band_eV": {"HSE06": 1.32, "screened hybrid": 1.97, "r²SCAN+rVV10": 1.14, "rev-vdW-DF2": 0.72, "r²SCAN+rVV10 with spin–orbit coupling": 1.0}, "notes_on_the_results": {"caution": ["At the charge +1 the same atoms were 1.8 eV lower as another defect, in HSE06, which isn't counted. At the charge 0 the same atoms were 1.3 eV lower as another defect, in HSE06, which isn't counted. In HSE06 the charge 0 is never the lowest (negative U)."]}}, {"transition": "(0/-1)", "caution": "Some of these results are doubtful; see the notes after them.", "from_the_vacuum_eV": {"HSE06": -5.99, "screened hybrid": -6.02, "r²SCAN+rVV10": -5.83, "rev-vdW-DF2": -5.89, "r²SCAN+rVV10 with spin–orbit coupling": -5.98}, "above_the_valence_band_eV": {"HSE06": 2.19, "screened hybrid": 2.78, "r²SCAN+rVV10": 1.88, "rev-vdW-DF2": 1.77, "r²SCAN+rVV10 with spin–orbit coupling": 1.76}, "below_the_conduction_band_eV": {"HSE06": 1.58, "screened hybrid": 2.15, "r²SCAN+rVV10": 1.32, "rev-vdW-DF2": 0.98, "r²SCAN+rVV10 with spin–orbit coupling": 1.09}, "notes_on_the_results": {"caution": ["At the charge 0 the same atoms were 1.3 eV lower as another defect, in HSE06, which isn't counted. In HSE06 the charge 0 is never the lowest (negative U)."]}}, {"transition": "(-1/-2)", "from_the_vacuum_eV": {"HSE06": -4.27, "screened hybrid": -4.29, "r²SCAN+rVV10": -4.21, "rev-vdW-DF2": -4.29, "r²SCAN+rVV10 with spin–orbit coupling": -4.55}, "above_the_valence_band_eV": {"HSE06": 3.91, "screened hybrid": 4.52, "r²SCAN+rVV10": 3.5, "rev-vdW-DF2": 3.37, "r²SCAN+rVV10 with spin–orbit coupling": 3.19}, "below_the_conduction_band_eV": {"HSE06": -0.14, "screened hybrid": 0.41, "r²SCAN+rVV10": -0.31, "rev-vdW-DF2": -0.61, "r²SCAN+rVV10 with spin–orbit coupling": -0.34}}, {"transition": "(+1/-1)", "caution": "Some of these results are doubtful; see the notes after them.", "from_the_vacuum_eV": {"HSE06": -5.86, "screened hybrid": -5.93, "r²SCAN+rVV10": -5.74, "rev-vdW-DF2": -5.76, "r²SCAN+rVV10 with spin–orbit coupling": -5.94}, "above_the_valence_band_eV": {"HSE06": 2.32, "screened hybrid": 2.87, "r²SCAN+rVV10": 1.97, "rev-vdW-DF2": 1.9, "r²SCAN+rVV10 with spin–orbit coupling": 1.8}, "below_the_conduction_band_eV": {"HSE06": 1.45, "screened hybrid": 2.06, "r²SCAN+rVV10": 1.23, "rev-vdW-DF2": 0.85, "r²SCAN+rVV10 with spin–orbit coupling": 1.05}, "notes_on_the_results": {"caution": ["At the charge +1 the same atoms were 1.8 eV lower as another defect, in HSE06, which isn't counted."]}}], "agreement_of_the_methods": "HSE06, r²SCAN+rVV10 and rev-vdW-DF2 agree on the sign of the formation energy from the elements, and span 0.69 eV, or 9% of the largest. HSE06, screened hybrid, r²SCAN+rVV10 and rev-vdW-DF2 agree on its charge at mid-gap. From the vacuum, the 4 functionals' (+1/0) levels span 0.21 eV, or 6% of HSE06's gap. From the vacuum, the 4 functionals' (0/-1) levels span 0.19 eV, or 5% of HSE06's gap. From the vacuum, the 4 functionals' (-1/-2) levels span 0.08 eV, or 2% of HSE06's gap. From the vacuum, the 4 functionals' (+1/-1) levels span 0.19 eV, or 5% of HSE06's gap.", "states": [{"charge": 1, "method": "HSE06", "net_spin_μB": 0, "structure": "One Bi lies 0.89 Å outwards and 1.06 Å sideways from a site of Bi, with 2 O at 2.22 and 2.24 Å, 2 Cl at 2.81 and 2.84 Å and 2 Bi at 2.85 and 3.35 Å. From it, that site's other neighbours are 2 Cl at 3.26 and 4.37 Å and 1 O at 3.57 Å. One Bi lies 0.66 Å along the normal and 0.51 Å sideways from a site of O, with 1 O at 2.45 Å, 1 Cl at 2.82 Å and 4 Bi at 2.85, 2.98, 3.03 and 3.33 Å. From it, that site's other neighbours are 3 O at 2.85, 3.21 and 3.38 Å. Those two sites are 2.30 Å apart. Of the host's atoms, these have drawn together: Bi–Cl from 3.06 to 2.60 Å. Of the host's atoms, these have drawn apart: Bi–Cl from 3.06 to 3.93 Å, Bi–O from 2.30 to 2.76 Å, Bi–O from 2.30 to 3.09 Å and Bi–O from 2.30 to 3.42 Å.", "Bader_charges_e": ["Bi +1.52", "Bi +0.51"], "one_electron_levels_in_the_gap_eV": {"HSE06": ["1.02: filled, 56% on Bi, 30% on Cl, 15% on O", "1.69: filled, 60% on Bi, 26% on Cl, 14% on O", "3.56: empty, 58% on Bi, 22% on Cl, 19% on O"], "r²SCAN+rVV10 with spin–orbit coupling": ["0.62 (×2): filled", "1.43 (×2): filled", "2.57 (×2): empty", "2.78 (×2): empty"]}, "charge_correction_eV": 0.59, "nearest_atoms": ["Bi -1.11 -0.29 -2.26", "Bi 1.27 0.12 -0.74", "O -2.19 0.23 -0.39", "O -0.74 -1.90 -0.74", "O 0.11 2.13 0.06", "Bi 1.90 -1.90 1.43", "O 3.66 -1.87 0.07", "Bi 1.76 2.50 1.54", "Cl -2.01 2.31 -2.86", "Cl 1.73 -1.81 -2.74", "Cl -2.37 -2.58 -3.38", "Bi 4.03 0.62 -1.72", "O 3.88 2.20 -0.20", "Cl 3.61 0.09 2.54", "Cl -0.20 0.17 2.51", "Bi -4.31 0.22 -1.41", "Cl 2.23 2.44 -2.99", "Bi -2.04 1.95 1.03", "Bi -2.16 -1.85 0.91", "Bi -0.27 -3.89 -1.45", "O 1.63 -3.68 -0.05", "O -4.05 -1.81 -0.26", "O 5.65 0.19 -0.13", "Bi -0.07 4.05 -1.24", "O 1.89 4.12 0.09", "O -2.20 -3.89 -0.16", "O -4.08 2.09 -0.14", "O -2.01 3.96 -0.08", "Bi 5.60 -1.72 1.16", "Bi 3.64 -3.65 -1.24"], "next_states_found": [{"higher_by_eV": {"HSE06": 0.21}, "net_spin_μB": 0, "structure": "One Bi lies 0.83 Å along the normal and 0.58 Å sideways from a site of O, with 1 Cl at 2.55 Å and 4 Bi at 2.91 (×2), 2.94 and 3.44 Å. From it, that site's other neighbours are 4 O at 2.79 (×2) and 3.31 (×2) Å. Of the host's atoms, these have drawn together: Bi–Cl from 3.06 to 2.66 Å and Bi–Cl from 3.06 to 2.67 Å. Of the host's atoms, these have drawn apart: Bi–Cl from 3.06 to 3.70 Å, Bi–Cl from 3.06 to 3.71 Å, Bi–Cl from 3.06 to 3.80 Å (×2), Bi–O from 2.30 to 3.48 Å and Bi–O from 2.30 to 3.49 Å. The sheet bends by 0.2 Å across the cell."}]}, {"charge": 0, "method": "HSE06", "net_spin_μB": 1, "structure": "One Bi lies 0.36 Å along the normal and 0.17 Å sideways from a site of O, with 4 Bi at 2.90 (×2), 2.94 and 3.10 Å. From it, that site's other neighbours are 4 O at 2.93, 2.99, 3.06 and 3.16 Å. Of the host's atoms, these have drawn apart: Bi–Cl from 3.06 to 3.51 Å, Bi–Cl from 3.06 to 3.72 Å, Bi–Cl from 3.06 to 3.92 Å, Bi–O from 2.30 to 3.12 Å and Bi–O from 2.30 to 3.37 Å, among others.", "largest_moments_μB": ["Bi 0.37", "Bi 0.22", "Cl 0.07", "Cl 0.07"], "Bader_charges_e": ["Bi +0.23"], "one_electron_levels_in_the_gap_eV": {"HSE06": ["1.29: up, filled, 59% on Bi, 27% on Cl, 14% on O", "1.33: up, filled, 59% on Bi, 27% on Cl, 14% on O", "1.66: up, filled, 58% on Bi, 25% on Cl, 17% on O", "1.39: down, filled, 60% on Bi, 22% on Cl, 18% on O", "1.46: down, filled, 60% on Bi, 30% on Cl, 10% on O", "2.78: down, empty, 62% on Bi, 22% on Cl, 16% on O"], "r²SCAN+rVV10 with spin–orbit coupling": ["0.60: filled", "0.66: filled", "1.26: filled", "1.29: filled", "1.50: filled", "1.94: empty"]}, "nearest_atoms": ["Bi 0.00 0.00 -0.42", "Bi -0.15 2.41 1.53", "Bi 0.33 -2.06 1.66", "Bi -2.44 -0.19 -1.94", "Bi 2.45 0.54 -1.87", "O -2.28 -1.85 -0.48", "O -1.85 2.36 0.17", "O 2.03 -2.09 0.27", "O 2.31 2.16 -0.37", "Cl -0.12 -1.97 -2.81", "Cl -1.90 0.28 2.60", "Cl 2.02 0.03 2.64", "Cl 0.41 2.31 -2.92", "O -0.04 -3.74 0.08", "O -3.84 0.24 -0.25", "O 3.97 0.09 -0.17", "O 0.17 4.06 0.04", "Bi 1.98 -3.73 -1.15", "Bi -1.88 -3.83 -1.31", "Bi 3.95 2.09 1.08", "Bi -3.83 -1.80 1.04", "Bi -3.83 2.04 1.12", "Bi -1.84 4.06 -1.21", "Bi 3.99 -1.76 1.19", "Bi 2.04 4.13 -1.31"], "next_states_found": [{"higher_by_eV": {"HSE06": 0.25}, "net_spin_μB": 1, "structure": "One Bi lies 0.66 Å along the normal and 0.47 Å sideways from a site of O, with 1 Cl at 2.84 Å and 4 Bi at 2.89 (×3) and 3.11 Å. From it, that site's other neighbours are 4 O at 2.82 (×2) and 3.25 (×2) Å. Of the host's atoms, these have drawn apart: Bi–Cl from 3.06 to 3.63 Å, Bi–Cl from 3.06 to 3.64 Å, Bi–Cl from 3.06 to 3.83 Å (×2), Bi–O from 2.30 to 3.45 Å and Bi–O from 2.30 to 3.46 Å. The sheet bends by 0.2 Å across the cell."}]}, {"charge": -1, "method": "HSE06", "net_spin_μB": 0, "structure": "One Bi lies on a site of O, with 4 Bi at 2.89 Å. From it, that site's other neighbours are 4 O at 3.08 Å. Of the host's atoms, these have drawn apart: Bi–Cl from 3.06 to 3.61 Å (×2), Bi–Cl from 3.06 to 3.64 Å (×2) and Bi–O from 2.30 to 3.37 Å (×4).", "Bader_charges_e": ["Bi +0.05"], "one_electron_levels_in_the_gap_eV": {"HSE06": ["1.34: filled, 60% on Bi, 34% on Cl, 5% on O", "1.45 (×2): filled, 62% on Bi, 20% on Cl, 18% on O"], "r²SCAN+rVV10 with spin–orbit coupling": ["0.55 (×2): filled", "1.24 (×2): filled", "1.34 (×2): filled"]}, "charge_correction_eV": 0.52, "nearest_atoms": ["Bi 0.00 0.00 -0.01", "Bi 0.30 -2.28 1.73", "Bi -0.30 2.28 1.73", "Bi 2.29 0.31 -1.74", "Bi -2.30 -0.31 -1.74", "O 2.00 -2.31 0.36", "O -2.00 2.31 0.36", "O 2.31 2.01 -0.37", "O -2.31 -2.01 -0.37", "Cl 2.06 -0.24 2.78", "Cl -2.06 0.24 2.78", "Cl -0.25 -2.07 -2.79", "Cl 0.25 2.07 -2.80", "O 3.90 -0.10 -0.11", "O 0.10 3.90 0.11", "O -0.10 -3.90 0.11", "O -3.90 0.10 -0.11", "Bi 1.93 -3.90 -1.11", "Bi -1.93 3.90 -1.11", "Bi 3.90 1.93 1.11", "Bi -3.90 -1.93 1.11", "Bi -1.94 -3.96 -1.26", "Bi 3.95 -1.93 1.26", "Bi -3.95 1.94 1.26", "Bi 1.94 3.96 -1.26"]}, {"charge": -2, "method": "HSE06", "net_spin_μB": 1, "structure": "One Bi lies 1.22 Å outwards and 0.96 Å sideways from a site of Bi, with 1 O at 2.21 Å, 1 Cl at 2.73 Å and 2 Bi at 3.03 and 3.42 Å. From it, that site's other neighbours are 3 Cl at 3.05, 3.34 and 4.19 Å and 2 O at 3.07 and 4.15 Å. One Bi lies 0.54 Å along the normal and 0.42 Å sideways from a site of O, with 4 Bi at 2.91, 2.93, 2.95 and 3.03 Å. From it, that site's other neighbours are 4 O at 2.95, 3.06 and 3.31 (×2) Å. Those two sites are 2.30 Å apart. Of the host's atoms, these have drawn apart: Bi–Cl from 3.06 to 3.62 Å, Bi–Cl from 3.06 to 3.74 Å, Bi–Cl from 3.06 to 4.19 Å, Bi–O from 2.30 to 3.07 Å and Bi–O from 2.30 to 3.13 Å, among others.", "largest_moments_μB": ["Bi 0.60", "Bi 0.10"], "Bader_charges_e": ["Bi +1.12", "Bi +0.01"], "one_electron_levels_in_the_gap_eV": {"HSE06": ["1.08: up, filled, 61% on Bi, 29% on Cl, 10% on O", "1.56: up, filled, 64% on Bi, 21% on Cl, 15% on O", "1.63: up, filled, 64% on Bi, 18% on Cl, 18% on O", "2.21: up, filled, 67% on Bi, 19% on Cl, 15% on O", "1.20: down, filled, 64% on Bi, 28% on Cl, 9% on O", "1.57: down, filled, 64% on Bi, 20% on Cl, 16% on O", "1.64: down, filled, 64% on Bi, 18% on Cl, 18% on O", "3.66: down, empty, 67% on Bi, 18% on Cl, 15% on O"], "r²SCAN+rVV10 with spin–orbit coupling": ["0.52 (×2): filled", "1.16: filled", "1.22: filled", "1.49 (×2): filled", "1.84: filled", "2.49: empty"]}, "charge_correction_eV": 2.2, "nearest_atoms": ["Bi 1.01 0.37 -2.51", "Bi -1.26 -0.18 -0.58", "O 0.89 1.82 -0.84", "Bi -1.90 1.93 1.38", "Bi -1.44 -2.25 1.48", "O 2.39 -0.36 0.14", "Cl 2.23 2.56 -3.59", "Bi -3.90 -0.49 -1.78", "O 0.42 -2.54 0.39", "O -3.66 2.00 0.10", "O -3.89 -2.17 -0.36", "Cl 2.27 -2.40 -2.78", "Cl -3.58 -0.11 2.55", "Cl -1.69 2.27 -3.00", "Cl -2.14 -2.33 -3.05", "Cl 0.34 -0.40 2.75", "Bi 4.11 -0.36 -1.25", "Bi 2.16 1.69 0.93", "Bi 0.29 3.84 -1.45", "Bi 2.30 -2.13 1.38", "O -1.76 -4.07 0.02", "Bi 0.34 -4.08 -1.10", "O -1.56 3.69 -0.06", "O -5.58 -0.12 -0.15", "O 4.05 1.76 -0.17", "O 2.22 3.86 -0.12", "Bi -5.54 -2.10 1.07", "Bi -3.56 3.68 -1.29", "Bi -5.58 1.75 1.14", "Bi -3.59 -4.13 -1.31"]}], "lowest_neutral_shapes_of_the_search": [{"method": "r²SCAN+rVV10, roughly, in the small cell", "above_the_lowest_eV": 0.0, "net_spin_μB": 1, "structure": "One Bi lies 0.26 Å along the normal from a site of O, with 4 Bi at 2.87 (×2), 2.98 and 3.00 Å. From it, that site's other neighbours are 4 O at 2.90, 2.94 and 2.96 (×2) Å. Of the host's atoms, these have drawn apart: Bi–Cl from 3.06 to 3.62 Å, Bi–Cl from 3.06 to 3.65 Å, Bi–O from 2.30 to 3.22 Å, Bi–O from 2.30 to 3.25 Å and Bi–O from 2.30 to 3.37 Å (×2)."}, {"method": "r²SCAN+rVV10, roughly, in the small cell", "above_the_lowest_eV": 0.24, "net_spin_μB": 1, "structure": "One Bi lies 0.51 Å along the normal and 0.49 Å sideways from a site of O, with 4 Bi at 2.87 (×2), 2.90 and 3.04 Å and 1 Cl at 2.91 Å. From it, that site's other neighbours are 4 O at 2.75 (×2) and 3.16 (×2) Å. Of the host's atoms, these have drawn apart: Bi–Cl from 3.06 to 3.57 Å, Bi–Cl from 3.06 to 3.58 Å, Bi–Cl from 3.06 to 3.69 Å, Bi–Cl from 3.06 to 3.70 Å and Bi–O from 2.30 to 3.42 Å, among others. The sheet bends by 0.1 Å across the cell."}], "the_same_neutral_atoms_as_another_defect": {"lower_by_eV": {"HSE06": 1.34, "r²SCAN+rVV10": 1.48}, "method": "HSE06", "net_spin_μB": 1, "structure": "One Bi lies 1.32 Å beyond the sheet's outer plane of atoms, with 2 Cl at 2.55 and 2.96 Å and 1 Bi at 3.11 Å. One Cl lies 1.07 Å outwards and 1.13 Å sideways from a site of Cl, with 1 Bi at 2.55 Å. From it, that site's other neighbours are 4 Bi at 3.27, 3.29, 4.19 and 4.46 Å and 4 O at 3.78, 4.15, 4.25 and 4.78 Å. A site of O is empty, and around it Bi–O is 2.25 (×2), 2.29 (×2), 2.37 (×2), 2.51 and 2.59 Å, against 2.30 Å in the perfect sheet. Those two sites are 5.07 Å apart. Of the host's atoms, these have drawn together: Bi–Bi from 3.71 to 3.28 Å."}, "run_times": ["r²SCAN+rVV10 single point in our DFT code (54 atoms): 20 s on 4 vCPUs (AMD EPYC).", "r²SCAN+rVV10 rough relaxations of the search, up to eight in turn, in our DFT code, 18 runs (54 atoms): 85 to 5,370 s each on 4 vCPUs (AMD EPYC, Intel Xeon).", "relaxations with a learned potential, and not DFT (54 atoms): 16 s on one shared H100.", "relaxations with the learned potential PET-MAD, and not DFT (54 atoms): 351 s on 16 vCPUs (AMD EPYC).", "r²SCAN+rVV10 single point in our DFT code, 7 runs (150 atoms): 57 to 331 s each on 16 vCPUs (AMD EPYC, Intel Xeon).", "r²SCAN+rVV10 relaxation in our DFT code, 13 runs (150 atoms): 109 to 1,188 s each on 16 vCPUs (AMD EPYC, Intel Xeon).", "HSE06 single point in our DFT code (150 atoms): 15 s on one H200.", "HSE06 relaxation in our DFT code, 19 runs (150 atoms): 309 to 3,322 s each on 16 vCPUs (AMD EPYC, AMD EPYC 9755, Intel Xeon).", "HSE06 relaxation in our DFT code, 2 runs (150 atoms): 16 to 28 s each on one H200.", "r²SCAN+rVV10 search for a lower electronic state in our DFT code, 6 runs (150 atoms): 195 to 836 s each on 16 vCPUs (AMD EPYC, Intel Xeon, Intel Xeon 6975P-C).", "HSE06 search for a lower electronic state in our DFT code (150 atoms): 41 s on one H200.", "HSE06 search for a lower electronic state in our DFT code, 5 runs (150 atoms): 878 to 2,335 s each on 32 vCPUs (AMD EPYC, AMD EPYC 9755, Intel Xeon).", "screened hybrid single point in our DFT code (150 atoms): 45 s on one H200.", "screened hybrid single point with a search for a lower electronic state in our DFT code, 5 runs (150 atoms): 58 to 145 s each on one H100.", "rev-vdW-DF2 single point in our DFT code (150 atoms): 45 s on 16 vCPUs (AMD EPYC).", "rev-vdW-DF2 relaxation with a search for a lower electronic state in our DFT code, 5 runs (150 atoms): 130 to 334 s each on 16 vCPUs (AMD EPYC, Intel Xeon).", "r²SCAN+rVV10 spin–orbit single point in our DFT code (150 atoms): 15 s on one H200.", "r²SCAN+rVV10 spin–orbit single point with a search for a lower electronic state in our DFT code, 5 runs (150 atoms): 16 to 42 s each on one H100."]}